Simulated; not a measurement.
{"formula": "NbV5Mo6", "space_group": "Immm", "property": "plasma frequency and Fermi velocity", "method": {"name": "r²SCAN", "program": "The DFT code and BoltzTraP2 26.3.1", "known_error": "In our tests on 28 metals, its plasma frequencies missed the measured ones by 13% in the median and were mostly too high, most of all in the magnets Fe and FeSn, at 1.7 and 2.6 times the measured."}, "notes": ["BoltzTraP2 interpolated the bands from 1331 irreducible k-points. The sums over the Fermi surface are at 300 K, without spin–orbit coupling. The plasma frequency is Drude's, unscreened. All electrons are taken to have one mean free path λ, which isn't calculated. Correlations that make electrons heavier are left out."], "values": {"plasma_frequency_eV": 7.0, "rms_fermi_velocity_1e5_m_per_s": 6.79, "resistivity_times_mean_free_path_1e-16_ohm_m2": 7.22, "lowest_plasma_frequency_eV": 6.31, "highest_plasma_frequency_eV": 7.65, "resistivity_times_mean_free_path_along_best_axis_1e-16_ohm_m2": 6.14, "resistivity_times_mean_free_path_along_worst_axis_1e-16_ohm_m2": 8.81}, "structure": {"cell": {"a": 4.367, "b": 6.173, "c": 13.081}, "sites": [["Nb", "2a", 0, 0, 0], ["V", "2d", 0.5, 0, 0.5], ["V", "4i", 0, 0, 0.3332], ["V", "4j", 0.5, 0, 0.169], ["Mo", "4h", 0, 0.2442, 0.5], ["Mo", "8l", 0, 0.253, 0.169]], "relaxed_in": "r²SCAN", "starting_structure": "a calculated one from the Alexandria database"}, "ground_state": {"method": "r²SCAN", "program": "dft", "energy_above_hull_meV_per_atom": 19, "magnetic_order": "none"}, "notes_on_the_results": {"notes": ["The plasma frequency is 7.65 eV along b, 6.99 along c and 6.31 along a, with a root mean square of 7.00. On their own k-mesh, these sums have 0.60 states per eV and atom at the Fermi level.", "The resistivity times λ is 6.14 × 10⁻¹⁶ Ω m² along b, 7.19 along c and 8.81 along a, with a harmonic mean of 7.22."]}, "run_times": {"this_property": ["r²SCAN single point with band energies, 8 runs (12 atoms, 243 k-points): from 9 s (bands at 77 k-points) to 24 s (bands at 320 k-points) on 16 vCPUs, summing to 2.3 min.", "BoltzTraP2, band interpolation and Boltzmann transport, 4 runs (12 atoms, 13 bands): from 9 s (77 irreducible k-points) to 20 s (1,331 irreducible k-points) on 4 vCPUs (Intel Xeon), summing to 55 s.", "Together these used 40 vCPU-minutes."]}}